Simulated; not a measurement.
{"formula": "Cs4CdSb2Cl12", "space_group": "R-3m", "property": "lattice thermal conductivity", "of": {"temperature_K": 300}, "method": {"name": "the phonons' Boltzmann equation with three-phonon, four-phonon and isotope scattering, and wave-like tunnelling between branches, on forces from r²SCAN+rVV10", "program": "The DFT code, phono3py 4.13 and FourPhonon 1.3, with our own scripts for the force constants", "known_error": "In our tests near 300 K, some in PBEsol, crystals that were too anharmonic for this method or had imaginary modes came out at 0.3 to 4 times the measured value."}, "notes": ["The crystal is taken as perfectly ordered, and any mixing of its elements on one kind of site, as in a solid solution, would usually lower the conductivity, and greatly if their masses differ widely.", "An element's sites are numbered in the order in which the structure lists them.", "Wavevectors q are in the reciprocal axes of the conventional cell.", "The values leave out spin–orbit coupling.", "The remaining notes are on the crystal's structure and ground state.", "The gap of a halide in r²SCAN+rVV10 is typically 25 to 35% too narrow, by our tests."], "caution": "Some of these results are doubtful; see the notes after them.", "values": {"conductivity_W_per_m_K": null}, "structure": {"cell": {"a": 7.505, "c": 36.646}, "sites": [["Cs", "6c", 0, 0, 0.1237], ["Cs", "6c", 0, 0, 0.3744], ["Cd", "3a", 0, 0, 0], ["Sb", "6c", 0, 0, 0.2446], ["Cl", "18h", 0.1601, 0.8399, 0.2071], ["Cl", "18h", 0.1621, 0.8379, 0.9586]], "relaxed_in": "r²SCAN+rVV10", "starting_structure": "a calculated one from the Open Quantum Materials Database"}, "ground_state": {"method": "r²SCAN+rVV10", "program": "dft", "energy_above_hull_meV_per_atom": 0, "magnetic_order": "none"}, "notes_on_the_results": {"notes": ["The conductivity isn't settled, since at 300 K the calculated widths of its phonons are on average 18.3% of their frequencies, counting none as over 100%, and we trust this perturbation theory only up to 8%. Without four-phonon scattering, whose calculated rates are unsure once they are so high, the mean width would be 11.6%. The fitted force constants give no imaginary phonon.", "The solution itself came to 0.33 W/(m K), as a mean over directions. That and the figures below may be far off, and count as no values. In our tests, crystals that were too anharmonic mostly came out at 0.4 to 0.9 times their measured conductivities, but CuI at 4 times. The force constants were fitted to the forces in 74 randomly displaced supercells, with Born charges found by perturbation theory with r²SCAN.", "By direction, the solution came to 0.32 W/(m K) in the plane of a and b, and 0.34 along c.", "The heat capacity is 1.28 MJ/(m³ K). In displacements as large as classical thermal motion's, the cubic forces are 27% of the harmonic ones. The strongest bonds set that figure, which says little of a loosely held atom. Over all the modes, most of which carry little heat, the phonons' widths are on average 18.3% of their frequencies, and would be 11.6% without four-phonon scattering. Four-phonon collisions make 25% of the scattering of those that carry the heat.", "Half of the heat is carried by phonons below 23 cm⁻¹, and nine tenths below 187, in a spectrum that reaches 303 and whose widest gap runs from 144 to 160. Half is carried by free paths of over 3.1 nm, in modes that hold 0.84% of the heat capacity. Half is carried by phonons that are faster than 1.4 km/s, and half by those that live longer than 2.2 ps. These medians follow whichever modes still carry the heat, so more scattering can raise them.", "By frequency, in steps of 25 cm⁻¹ from zero, the shares of the heat are 53, 16, 8, 3, 3, 1, 2, 4, 3 and 4%, with 3% above 250. By branch, counted from the lowest at each wavevector, the first 6 carry 20, 21, 20, 1, 2 and 2%, and the other 51 together 35%.", "These are the 8 modes with the largest shares of the heat on this mesh of 441 wavevectors, each with its number of equivalent wavevectors, its frequency, speed and lifetime, and their joint share: branch 3 at q = (0, 0, 1/3), ×2, 10 cm⁻¹, 3.1 km/s, 25 ps, 4.8%; branch 3 at q = (1/7, 0, 0), ×6, 20 cm⁻¹, 2.6 km/s, 3.4 ps, 4.2%; branch 2 at q = (1/7, 0, 0), ×6, 12 cm⁻¹, 1.6 km/s, 7.7 ps, 3.7%; branch 3 at q = (0, 1/7, 1/3), ×6, 22 cm⁻¹, 2.5 km/s, 3.5 ps, 3.6%; branch 3 at q = (1/7, 0, 1/3), ×6, 22 cm⁻¹, 2.6 km/s, 2.7 ps, 2.9%; branch 2 at q = (0, 1/7, 1/3), ×6, 13 cm⁻¹, 1.5 km/s, 6.6 ps, 2.4%; branch 1 at q = (1/7, 0, 0), ×6, 11 cm⁻¹, 1.4 km/s, 6.2 ps, 2.3%; branch 2 at q = (1/7, 0, 1/3), ×6, 13 cm⁻¹, 1.6 km/s, 5.8 ps, 2.2%. The modes nearest Γ also stand for the longer waves that the mesh misses, so their shares, and those of the lowest frequencies, depend on the mesh. The four-phonon rates are sampled at random, so the lifetime and share of a mode that is scattered mostly that way can be far off.", "It would be 15% higher without four-phonon scattering, the same with one isotope of each element, and the same by relaxation times, which treat every collision as resisting the flow. Tunnelling between modes gives 65% of it, or 0.21 W/(m K), which is left out of the shares of the heat above. Our own correction for the longest sound waves, which phono3py's mesh samples poorly, gives 3% of the conductivity. In grains of 100 nm, whose walls scatter every phonon, it is 0.32 W/(m K), or 97% as much. That includes 0.21 W/(m K) of tunnelling, which was calculated again with the walls' scattering added to the modes' widths. Of the heat in those grains, tunnelling aside, half is carried below 25 cm⁻¹ and nine tenths below 193, and the lowest three branches carry 58%. With tunnelling, the conductivity within such a grain is 0.32 W/(m K) along a, 0.32 along b and 0.33 along c. Tunnelling isn't calculated again for the mean values without four-phonon scattering and with one isotope of each element, but is held at 0.21 W/(m K).", "By the fitted force constants, the lowest optical mode at Γ is 24 cm⁻¹, moving the atoms mostly perpendicular to c, with 100% of its kinetic energy on Cl (82% on Cl2 and 18% on Cl1); and the lowest mode of the waves that double the cell, at q = (0, 0, 3/2), is 18 cm⁻¹, moving the atoms mostly perpendicular to c, with 43% of its kinetic energy on Cs (31% on Cs2 and 12% on Cs1), 29% on Cl (21% on Cl2), 17% on Sb and 10% on Cd. Under 40 cm⁻¹ the fit can be off by tens of cm⁻¹, and can hide a weak instability. A mode can be low because its atoms are heavy, so these shares needn't show which atom is held most loosely.", "At 300 K its phonons are strongly damped. Heat then also shifts their frequencies, which is left out, and can change the value by a third or more.", "A separate calculation of its harmonic spectrum, by frozen waves, found no imaginary mode at its own wavevectors."]}, "run_times": {"this_property": ["Drawing of randomly displaced supercells: 2 s on 4 vCPUs (Intel Xeon).", "r²SCAN+rVV10 single point, 76 runs: from 6 s (57 atoms, 2 k-points) to 24 s (95 atoms, 4 k-points) on 16 vCPUs, summing to 16 min.", "r²SCAN+rVV10 single point, 2 runs (57 atoms, 1 k-point): 15 to 18 s each on 4 vCPUs (AMD EPYC).", "r²SCAN DFPT permittivity and Born charges with their ground state (19 atoms, 32 k-points, further k-points of its own for the field's response): 38 s on 16 vCPUs (AMD EPYC).", "phono3py and FourPhonon, phonon Boltzmann transport with three-phonon scattering and randomly sampled four-phonon processes, after a fit of force constants to given forces (19 atoms, 441 three-phonon q-points): 6.4 min on 16 vCPUs (AMD EPYC).", "Together these used 6.2 vCPU-hours."]}}